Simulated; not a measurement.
{"property": "hyperfine couplings of a paramagnetic defect, as ESR and ENDOR would see them", "host": "β-Ga₂O₃", "formula": "Ga2O3", "defect": "F on a site of O next to Li on a site of Ga", "symbol": "F_O–Li_Ga", "charge": 2, "spin_S": "3/2", "lies_on": "site 1 of Ga's 2 kinds (4 O at a mean 1.84 Å in the crystal) and site 2 of O's 3 kinds (4 Ga at a mean 2.01 Å in the crystal)", "method": "Every coupling is calculated by DFT, and not measured, in the plane-wave PAW program VASP 6.6.1 (a patched build), with the tensors as in Szász, Hornos, Marsman and Gali (Phys. Rev. B 88, 075202). Each is under its method's name: the screened hybrid HSE06; DD-PBE0, an unscreened hybrid with a share of 1/ε∞ = 0.265 of exact exchange (with ε∞ from r²SCAN in our DFT code); the meta-GGA r²SCAN; or the GGA PBEsol. With less exact exchange a trapped carrier tends to spread further. The cell has 170 sites, on r²SCAN's lattice from our DFT code, with the Γ point alone, a cutoff of 435 eV and the PAW files F, Ga_d_GW, Li_sv_GW and O. The starting structure and the spin came from an earlier search over sites, shapes and spins, in r²SCAN and HSE06 in our DFT code. HSE06 relaxed it at that spin, aiming at forces under 0.05 eV/Å. Each method was then made self-consistent at that one structure and spin, from HSE06's orbitals. The contact term includes VASP's perturbative term for the core's polarisation at F and O, which VASP finds with a GGA's potential in every method. It leaves out the frozen core's polarisation at Ga. No zero-field splitting is given, since this method can't give one for spins on heavier atoms or on separate anions. The calculation is scalar-relativistic, with no spin–orbit coupling, and so has no g shift and no orbital term. It has no vibrations either. Nuclear spins, moments and abundances are from EasySpin's table, after Stone (IAEA INDC(NDS)-0658 and 0650).", "lab_check": "For nuclei other than transition-metal guests' own, the method passed its check against 73 measured couplings of 45 centres: HSE06's median error in a coupling's size was 7%, with 65 within 30%. DD-PBE0's was 7%, r²SCAN's 10% and PBEsol's 19%. HSE06's median error in 16 measured quadrupole couplings' sizes was 8%, and 58 of 71 centres had the point group of their source's model. Signs weren't checked, and many of the measured values were read from abstracts or from others' tables. Another 8 measured centres have no finished calculation.", "known_error": "In tests in HSE06 on a few centres, the largest coupling of the atom with the most spin changed by up to 7% in a cell twice as large (5 centres, in SiC, AlN, Si₃N₄ and HfO₂), by up to 3% with a higher cutoff and finer grids (9 centres), and by under 1% when relaxed further (10). In the first two of those tests, weaker couplings changed by up to 11% and 6%. All of those were at the Γ point. For five more centres in smaller cells of InGaZnO₄, In₂O₃ and ZnO, three of them at a mean-value point, the higher cutoff and finer grids changed none by over 4%. In narrower gaps the spin reaches further, and the errors are larger: for Se⁺ in Si, in PBEsol, 512 sites on a mesh changed the nearest Si's coupling by about 20%, and a weaker one by over a factor of two. Each PAW file was tested on a few small radicals or free ions, against all-electron X2C in PySCF in the same functional, with the coupling's operator by our own code. Each isotope below has VASP's error in a for the worst test with s-like spin, and for the worst with pure p or d spin, whose a comes from polarisation alone, where there was such a test. Those errors are percentages of the all-electron HSE06 value, and a positive one lies on the side away from zero. With p or d spin, much of r²SCAN's and PBEsol's difference from HSE06 in a is this error in the core's treatment, so b and the atoms' spins compare the functionals more fairly. The field gradients weren't tested in that way. Quadrupole couplings of B, Zn, Ga, Ge and In may be somewhat off. Searching 61 defects again, with three times the random moves, found a lower state at 7 of their 183 stable charges (4%).", "definitions": "Couplings are for H = S·A·I, with the state's whole spin S, and include the sign of the isotope's magnetic moment. The isotropic part a is the contact term. The axial part b is half of the dipolar principal value of largest size, so an axial tensor has a + 2b along its axis and a − b across it. At g = 2, 28.0 MHz splits a line by 1 mT. Vzz is the electric field gradient's principal value of largest size, and η is |Vxx − Vyy|/|Vzz|. In the methods other than HSE06, b and Vzz are from the principal values whose axes lie nearest to HSE06's. An atom's spin is the net spin, in electrons, of all the space that is nearer to it than to any other atom, so a vacancy's is shared among its neighbours. The parts by angular momentum are those within its PAW sphere, which misses much of a diffuse orbital and can take in some of a neighbour's. Places are in Å from the defect's middle. They and the axes are in the Cartesian frame of the primitive cell below. A small v is a vacancy.", "notes": ["Another state, with Sz = 1/2, was relaxed too, and in HSE06 lies 0.01 eV above this one, which is too close to tell which is the ground state. That one has opposed spins, and so is a mixture of spin states, whose own energies usually lie further apart.", "The quadrupole coupling of Li may be somewhat too large. "], "structure_in_HSE06": {"in_words": "One F lies on a 4-fold site of O, with 1 Li at 1.79 Å, 3 Ga at 2.10 to 2.17 Å and 3 O at 2.56 to 2.61 Å. One Li lies on a 4-fold site of Ga, with 1 F at 1.79 Å and 3 O at 1.88 to 1.89 Å. Those two atoms are 1.79 Å apart.", "atoms_as_element_x_y_z_spin": ["F -0.65 0.00 0.61 0.00", "Li 0.65 0.00 -0.61 -0.01", "O 0.34 -0.01 -2.47 0.92", "O 1.69 -1.55 -0.29 0.82", "O 1.69 1.54 -0.27 0.82", "Ga -2.63 0.00 -0.09 0.00", "Ga -0.83 -1.58 2.08 0.00", "Ga -0.84 1.59 2.08 0.00", "O -1.04 0.00 3.14 0.00", "O -2.67 -1.47 1.34 0.00", "O -2.68 1.48 1.35 0.00"]}, "spin_on_all_atoms_by_element": {"HSE06": {"F": 0.0, "Ga": -0.06, "Li": -0.01, "O": 3.06}, "DD-PBE0": {"F": 0.0, "Ga": -0.06, "Li": -0.01, "O": 3.06}, "r²SCAN": {"F": 0.0, "Ga": -0.06, "Li": -0.01, "O": 3.07}, "PBEsol": {"F": 0.0, "Ga": -0.05, "Li": -0.01, "O": 3.05}}, "isotopes": {"¹⁹F": {"I": "1/2", "γ/2π_MHz/T": 40.078, "natural_abundance_percent": 100.0, "tests_on_radicals": {"with s-like spin": {"all_electron_a_in_HSE06_MHz": 999, "VASP's_error_percent": {"HSE06": -1, "r²SCAN": 7, "PBEsol": 0}}, "with pure p spin": {"all_electron_a_in_HSE06_MHz": 153, "VASP's_error_percent": {"HSE06": 32, "r²SCAN": 205, "PBEsol": 59}}, "VASP's_error_in_b_in_HSE06_percent": 1}}, "⁷Li": {"I": "3/2", "γ/2π_MHz/T": 16.548, "Q_barn": -0.04, "natural_abundance_percent": 92.41, "tests_on_radicals": {"with s-like spin": {"all_electron_a_in_HSE06_MHz": 385, "VASP's_error_percent": {"HSE06": -5, "r²SCAN": -7, "PBEsol": -4}}}}, "¹⁷O": {"I": "5/2", "γ/2π_MHz/T": -5.774, "Q_barn": -0.0256, "natural_abundance_percent": 0.038, "tests_on_radicals": {"with s-like spin": {"all_electron_a_in_HSE06_MHz": -275, "VASP's_error_percent": {"HSE06": 3, "r²SCAN": 15, "PBEsol": 6}}, "with pure p spin": {"all_electron_a_in_HSE06_MHz": -58.8, "VASP's_error_percent": {"HSE06": 5, "r²SCAN": 69, "PBEsol": 19}}, "VASP's_error_in_b_in_HSE06_percent": 2}}, "⁶⁹Ga": {"I": "3/2", "γ/2π_MHz/T": 10.248, "Q_barn": 0.171, "natural_abundance_percent": 60.108, "tests_on_radicals": {"with s-like spin": {"all_electron_a_in_HSE06_MHz": 1783, "VASP's_error_percent": {"HSE06": -1, "r²SCAN": -3, "PBEsol": 0}}, "with pure p spin": {"all_electron_a_in_HSE06_MHz": -310, "VASP's_error_percent": {"HSE06": 22, "r²SCAN": 31, "PBEsol": 5}}, "VASP's_error_in_b_in_HSE06_percent": -2}}}, "about_the_shells": "No symmetry was imposed on the runs. The approximate point group has those of the crystal's operations that keep the nearby atoms within 0.07 Å (0.2 Å in a flexible network, if its bonds match), and the main spins and their couplings within 15%, in HSE06 or on a mesh if one was run. Spins and tensors are averaged over it, since the supercell and its k-point often have less symmetry than the defect. Where they split like nuclei by more than that, the group found is too low. A shell is the nuclei of one element that lie about as far from the defect's middle and whose principal values match within about 5% of the largest, by symmetry or by chance. Its values are their mean, and its place, neighbours and axis are those of one of them. Only the defect's own atoms, those with the most spin and the most strongly coupled are given, and none that lies nearly as close to the defect's image in the next cell. The values are for one frozen structure, whose spin can be gathered on fewer atoms than ESR finds. A real centre that hops or tunnels between like distortions shows their average, and one on another of the host's sites may differ.", "approximate_point_group": "Cs", "shells": [{"nucleus": "¹⁹F", "count": 1, "role": "the defect's own", "place_Å": "-0.65 0.00 0.61", "from_the_nearest_atom_with_the_most_spin_Å": 3.24, "neighbours": "1 Li at 1.79 Å and 1 Ga at 2.10 Å", "spin_on_each_atom": {"HSE06": -0.001, "DD-PBE0": -0.001, "r²SCAN": -0.001, "PBEsol": 0.0}, "isotropic_a_MHz": {"HSE06": -4.5, "DD-PBE0": -4.43, "r²SCAN": -5.07, "PBEsol": -4.61}, "core's_part_of_a_in_HSE06_MHz": -0.27, "axial_b_MHz": {"HSE06": 1.95, "DD-PBE0": 1.95, "r²SCAN": 2.05, "PBEsol": 1.71}, "principal_values_in_HSE06_MHz": [-6.56, -6.34, -0.6], "axis_of_b_in_HSE06": "0.77 0.00 -0.64"}, {"nucleus": "⁷Li", "count": 1, "role": "the defect's own", "place_Å": "0.65 0.00 -0.61", "from_the_nearest_atom_with_the_most_spin_Å": 1.88, "neighbours": "1 F at 1.79 Å and 3 O at 1.88 to 1.89 Å", "spin_on_each_atom": {"HSE06": -0.005, "DD-PBE0": -0.005, "r²SCAN": -0.009, "PBEsol": -0.005}, "spin_in_its_sphere_in_HSE06": {"s": -0.001, "p": -0.003}, "isotropic_a_MHz": {"HSE06": -3.86, "DD-PBE0": -3.92, "PBEsol": -2.82}, "axial_b_MHz": {"HSE06": -0.82, "DD-PBE0": -0.82, "r²SCAN": -0.77, "PBEsol": -0.67}, "principal_values_in_HSE06_MHz": [-5.5, -3.19, -2.91], "axis_of_b_in_HSE06": "0.94 0.00 -0.33", "quadrupole_coupling_eQVzz/h_MHz": {"HSE06": -0.06, "DD-PBE0": -0.06, "r²SCAN": -0.07, "PBEsol": -0.08}}, {"nucleus": "¹⁷O", "count": 1, "role": "the one with the most spin in HSE06", "place_Å": "0.34 -0.01 -2.47", "neighbours": "1 Li at 1.88 Å and 2 Ga at 2.02 Å", "spin_on_each_atom": {"HSE06": 0.924, "DD-PBE0": 0.929, "r²SCAN": 0.871, "PBEsol": 0.726}, "spin_in_its_sphere_in_HSE06": {"s": 0.013, "p": 0.727}, "isotropic_a_MHz": {"HSE06": -16.4, "DD-PBE0": -16.9, "r²SCAN": -33.9, "PBEsol": -8.5}, "core's_part_of_a_in_HSE06_MHz": 38.5, "axial_b_MHz": {"HSE06": -44.6, "DD-PBE0": -44.8, "r²SCAN": -42.2, "PBEsol": -33.4}, "principal_values_in_HSE06_MHz": [-106, 28.2, 28.2], "axis_of_b_in_HSE06": "1.00 0.00 0.01", "quadrupole_coupling_eQVzz/h_MHz": {"HSE06": -14.9, "DD-PBE0": -15.0, "r²SCAN": -13.7, "PBEsol": -9.82}, "η_in_HSE06": 0.18}, {"nucleus": "¹⁷O", "count": 2, "place_Å": "1.69 -1.55 -0.29", "from_the_nearest_atom_with_the_most_spin_Å": 2.99, "neighbours": "1 Li at 1.89 Å and 2 Ga at 1.89 to 2.02 Å", "spin_on_each_atom": {"HSE06": 0.821, "DD-PBE0": 0.831, "r²SCAN": 0.75, "PBEsol": 0.641}, "spin_in_its_sphere_in_HSE06": {"s": 0.013, "p": 0.667}, "isotropic_a_MHz": {"HSE06": -20.2, "DD-PBE0": -20.6, "r²SCAN": -34.4, "PBEsol": -10.9}, "core's_part_of_a_in_HSE06_MHz": 35.8, "axial_b_MHz": {"HSE06": -41.8, "DD-PBE0": -42.3, "r²SCAN": -38.6, "PBEsol": -32.2}, "principal_values_in_HSE06_MHz": [-104, 21.8, 21.4], "axis_of_b_in_HSE06": "-0.24 -0.04 0.97", "quadrupole_coupling_eQVzz/h_MHz": {"HSE06": -12.4, "DD-PBE0": -12.6, "r²SCAN": -10.8, "PBEsol": -8.08}, "η_in_HSE06": 0.5}, {"nucleus": "¹⁷O", "count": 2, "place_Å": "1.13 1.53 2.12", "from_the_nearest_atom_with_the_most_spin_Å": 4.91, "neighbours": "3 Ga at 1.86 to 1.97 Å", "spin_on_each_atom": {"HSE06": 0.136, "DD-PBE0": 0.13, "r²SCAN": 0.166, "PBEsol": 0.194}, "spin_in_its_sphere_in_HSE06": {"s": 0.005, "p": 0.121}, "isotropic_a_MHz": {"HSE06": -12.7, "DD-PBE0": -12.7, "r²SCAN": -14.6, "PBEsol": -9.72}, "core's_part_of_a_in_HSE06_MHz": 6.74, "axial_b_MHz": {"HSE06": -8.01, "DD-PBE0": -7.71, "r²SCAN": -9.49, "PBEsol": -10.5}, "principal_values_in_HSE06_MHz": [-28.7, -4.71, -4.63], "axis_of_b_in_HSE06": "-0.22 -0.01 0.97", "quadrupole_coupling_eQVzz/h_MHz": {"HSE06": 3.35, "DD-PBE0": 3.46, "r²SCAN": 2.71, "PBEsol": 2.33}, "η_in_HSE06": 0.14}, {"nucleus": "⁶⁹Ga", "count": 2, "place_Å": "0.65 -3.07 -0.70", "from_the_nearest_atom_with_the_most_spin_Å": 3.55, "neighbours": "4 O at 1.82 to 1.89 Å", "spin_on_each_atom": {"HSE06": -0.006, "DD-PBE0": -0.006, "r²SCAN": -0.007, "PBEsol": -0.004}, "spin_in_its_sphere_in_HSE06": {"s": -0.005, "p": -0.01, "d": 0.004}, "isotropic_a_MHz": {"HSE06": -25.7, "DD-PBE0": -25.6, "r²SCAN": -26.3, "PBEsol": -23.9}, "axial_b_MHz": {"HSE06": 0.4, "DD-PBE0": 0.41, "r²SCAN": 0.44, "PBEsol": 0.46}, "principal_values_in_HSE06_MHz": [-26.4, -25.9, -24.9], "axis_of_b_in_HSE06": "-0.22 -0.16 0.96", "quadrupole_coupling_eQVzz/h_MHz": {"HSE06": 25.3, "DD-PBE0": 25.7, "r²SCAN": 22.6, "PBEsol": 19.7}, "η_in_HSE06": 0.8}, {"nucleus": "⁶⁹Ga", "count": 2, "place_Å": "0.60 -1.58 -3.72", "from_the_nearest_atom_with_the_most_spin_Å": 2.02, "neighbours": "6 O at 1.93 to 2.06 Å", "spin_on_each_atom": {"HSE06": -0.007, "DD-PBE0": -0.007, "r²SCAN": -0.008, "PBEsol": -0.007}, "spin_in_its_sphere_in_HSE06": {"s": -0.004, "p": -0.007}, "isotropic_a_MHz": {"HSE06": -21.0, "DD-PBE0": -20.8, "r²SCAN": -22.4, "PBEsol": -24.3}, "axial_b_MHz": {"HSE06": -0.22, "DD-PBE0": -0.22, "r²SCAN": -0.29, "PBEsol": -0.23}, "principal_values_in_HSE06_MHz": [-21.5, -20.9, -20.7], "axis_of_b_in_HSE06": "-0.59 0.63 0.51", "quadrupole_coupling_eQVzz/h_MHz": {"HSE06": 12.9, "DD-PBE0": 13.1, "r²SCAN": 11.8, "PBEsol": 10.9}, "η_in_HSE06": 0.75}, {"nucleus": "⁶⁹Ga", "count": 2, "place_Å": "3.69 -1.52 -0.04", "from_the_nearest_atom_with_the_most_spin_Å": 4.4, "neighbours": "6 O at 1.93 to 2.06 Å", "spin_on_each_atom": {"HSE06": -0.006, "DD-PBE0": -0.006, "r²SCAN": -0.007, "PBEsol": -0.005}, "spin_in_its_sphere_in_HSE06": {"s": -0.003, "p": -0.006}, "isotropic_a_MHz": {"HSE06": -18.5, "DD-PBE0": -18.3, "r²SCAN": -19.3, "PBEsol": -19.2}, "axial_b_MHz": {"HSE06": -0.19, "DD-PBE0": -0.19, "r²SCAN": -0.22, "PBEsol": -0.2}, "principal_values_in_HSE06_MHz": [-18.9, -18.5, -18.1], "quadrupole_coupling_eQVzz/h_MHz": {"HSE06": 10.6, "DD-PBE0": 10.7, "r²SCAN": 10.1, "PBEsol": 10.2}, "η_in_HSE06": 0.98}], "agreement_between_methods": {"about": "Each is against HSE06. The overlap is 1 − Σ|s − s′|/Σ(|s| + |s′|) over all atoms, and is 1 where their spins are the same. The counts and the mean are over the shells above that have a principal value of 5 MHz or more in HSE06, and the mean is of the changes' sizes, in the principal value whose axis lies nearest to that of HSE06's largest. DD-PBE0 has nearly HSE06's share of exact exchange in this host, so their agreement is little test.", "DD-PBE0": {"overlap_of_the_atoms'_spins": 0.99, "shells_with_the_same_sign_of_a": "8 of 8", "same_strongest_shell": true, "mean_change_in_the_largest_principal_value_percent": 1}, "r²SCAN": {"overlap_of_the_atoms'_spins": 0.93, "shells_with_the_same_sign_of_a": "7 of 7", "same_strongest_shell": true, "mean_change_in_the_largest_principal_value_percent": 9}, "PBEsol": {"overlap_of_the_atoms'_spins": 0.82, "shells_with_the_same_sign_of_a": "8 of 8", "same_strongest_shell": true, "mean_change_in_the_largest_principal_value_percent": 15}}, "host_crystal": {"space_group": "C2/m", "primitive_cell_Å": ["0.0000 3.0398 0.0000", "-1.3888 0.0000 5.6410", "6.1283 -1.5199 0.0022"], "supercell_matrix": [[-2, -2, -1], [-4, 1, 0], [1, -1, -2]], "nearest_image_Å": 12.6}, "run_times": ["a rough start in PBEsol or PBEsol+U, an HSE06 relaxation, and the couplings in HSE06 and then in the three other methods, in VASP (170 atoms): 7,217 s on 32 vCPUs (AMD EPYC).", "a rough start in PBEsol or PBEsol+U and an HSE06 relaxation of the other state, in VASP (170 atoms): 4,259 s on 32 vCPUs (Intel Xeon)."]}